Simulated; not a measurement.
{"formula": "SrCuAs", "space_group": "P6_3/mmc", "property": "self-trapping of a carrier as a small polaron", "of": {"carrier": "hole"}, "method": {"name": "r²SCAN supercell at one k-point, searched from several distortions in PBEsol, with the carrier's self-interaction avoided by taking its energy from an orbital of the distorted, neutral cell and its forces from a run with a twentieth of it", "program": "VASP 6.6.1, with our DFT code for the permittivities", "known_error": "In 34 cases in oxides and halides, of which only three were free holes, it agreed with measurement on whether a carrier traps itself."}, "notes": ["The supercell has 48 atoms, and its images lie 11.2 Å apart. In that cell, at one mean-value k-point, away from Γ, VASP relaxed three starting distortions with PBEsol, in which none bound the hole, and then the likeliest of them with r²SCAN. In r²SCAN, at that k-point, the undistorted cell's highest filled orbital is 56% on Cu and 39% on As, counting only what lies within spheres about the atoms.", "A starting distortion around a single atom was calculated for Cu and As, and for no other element."], "caution": "The crystal's structure or ground state is in some doubt; see the notes after the results.", "structure": {"cell": {"a": 4.248, "c": 8.566}, "sites": [["Sr", "2a", 0, 0, 0], ["Cu", "2c", "1/3", "2/3", 0.25], ["As", "2d", "1/3", "2/3", 0.75]], "relaxed_in": "r²SCAN", "starting_structure": "a calculated one from the Materials Project"}, "values": {"trapping_energy_eV": 0.0}, "ground_state": {"method": "r²SCAN", "program": "our DFT code", "energy_above_hull_meV_per_atom": 0, "magnetic_order": "none"}, "notes_on_the_results": {"notes": ["No self-trapped hole was found. From the likeliest starting structure it spread too far to count as localised in both functionals, even when the forces that it exerts on the atoms were artificially increased. So the trapping energy is given as 0. A large polaron, wider than the cell, isn't ruled out.", "The remaining notes are on the crystal's structure and ground state.", "In r²SCAN, a gap as narrow as this crystal's is often half the real one, or less."]}, "run_times": {"this_property": ["Our DFT code, r²SCAN single point (6 atoms, 81 k-points): 6 s on 4 vCPUs (AMD EPYC).", "Our DFT code, r²SCAN DFPT Γ-point phonons, permittivity and Born charges with their ground state (6 atoms, 405 k-points, further k-points of its own for the field's response): 66 s on 16 vCPUs (AMD EPYC).", "pydefect, finite-size charge corrections: 2 s on 4 vCPUs (Intel Xeon)."]}}